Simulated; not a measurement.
{"formula": "ScZr5", "space_group": "Amm2", "property": "optical response and colour of a metal", "method": {"name": "r²SCAN", "program": "dft", "known_error": "In our tests on 21 metals, its reflectance near 633 nm missed the measured one by 4 percentage points in the median, but by 19 to 28 in copper, TiN and AuAl₂, and in an earlier test by 38 in VN."}, "notes": ["The spectrum is that of independent particles, without local fields or spin–orbit coupling. The free electrons' damping isn't calculated, but taken as 0.1 eV. The transitions between bands are smeared by 0.1 eV, and their lifetimes, which would smooth peaks and dips, are left out.", "A reflectance is a flat surface's at normal incidence, and the colour is that of its mirror reflection in daylight. They and ε are means over polarisations. The film is free-standing and has that mean ε, and the sunlight is AM1.5G. The sphere is far smaller than the wavelength, and a value for a range is a mean over photon energy.", "The lowest plasmon is taken as the first energy at which ε₁ rises through zero with an ε₂ under 2, or under 5 if that zero is sharp. The strongest peak of energy loss can lie far higher."], "values": {"unscreened_plasma_energy_of_free_electrons_eV": 3.0, "least_unscreened_plasma_energy_over_polarisations_eV": 2.7, "polarisation_of_plasmon_and_onset": "along b", "lowest_plasmon_eV": 7.37, "interband_onset_eV": null, "reflectance_percent": {"450 nm": 61, "550 nm": 62, "633 nm": 61, "650 nm": 61}, "permittivity_at_633_nm": {"ε1": -2.5, "ε2": 29}, "interband_ε2": {"0.5 eV": 61, "0.75 eV": 61, "1 eV": 45, "1.25 eV": 35, "1.5 eV": 32, "2 eV": 28, "3 eV": 15, "5 eV": 7.7}, "plasmonic_quality_−ε1/ε2_at_633_nm": 0.09, "colour_CIELAB": {"L*": 83, "a*": -1, "b*": 1, "C*": 1}, "sunlight_absorbed_by_an_opaque_piece_percent": 38, "daylight_through_a_10_nm_film_percent": 16, "width_of_hyperbolic_range_eV": 0.0, "absorption_of_a_small_sphere_in_water_um2_per_um3": {"400 to 700 nm": 12, "700 to 1350 nm": 4.1}, "mean_interband_ε2_from_800_to_2500_nm": 46}, "structure": {"cell": {"a": 5.131, "b": 3.248, "c": 16.968}, "sites": [["Sc", "2a", 0, 0, 0], ["Zr", "2a", 0, 0, 0.332], ["Zr", "2a", 0, 0, 0.6657], ["Zr", "2b", 0.5, 0, 0.1099], ["Zr", "2b", 0.5, 0, 0.4419], ["Zr", "2b", 0.5, 0, 0.7763]], "relaxed_in": "r²SCAN", "starting_structure": "a calculated one from the Alexandria database"}, "ground_state": {"method": "r²SCAN", "program": "dft", "energy_above_hull_meV_per_atom": 21, "magnetic_order": "none"}, "notes_on_the_results": {"notes": ["The free electrons' plasma energy is 3.00 eV (2.7 along a, 3.4 along b and 2.8 along c). The plasmon is given for light polarised along b, where the crystal conducts best. That polarisation's ε₁ first rises through zero at 0.54 eV, but with an ε₂ of 48 that is too damped to count as a plasmon. The lowest zero that is sharp, or has little loss, is the plasmon at 7.37 eV. By axis, the lowest plasmons are: none under 8 eV (a zero at 0.36 eV is too damped) along a, 7.37 eV (a zero at 0.54 eV is too damped) along b and 7.39 eV (a zero at 0.56 eV is too damped) along c.", "For light polarised along b, the ε₂ of the transitions between bands is already over 1 at 0.3 eV, the lowest energy that is looked at, so no onset is given. A clear window, in which it stays under 1 just above the plasmon, is looked for only where the plasmon lies under 5 eV.", "At 633 nm, by axis, ε is −17 + 32i along a, 5.5 + 28i along b and 3.8 + 27i along c. Depending on the polarisation, it reflects 71% along a, 57% along b and 56% along c, a contrast of 15 points.", "The absorption of a small sphere of it in water has no strong, clear peak between 0.5 and 5 eV, but rises to 69 μm² per μm³ by 5 eV. The sphere's plasmon needs ε₁ near −3.5 and a small ε₂.", "From 1.40 eV to 2.24 eV, ε₁ is negative for one polarisation and positive for another, and that is the widest of several such stretches. But to count as hyperbolic it has to be larger in size than ε₂ in both, and no such range is 0.05 eV wide. Within that stretch it comes nearest at 1.76 eV, where ε is −12 + 39i along a, 7.6 + 25i along b and 5.7 + 25i along c.", "The remaining notes are on the crystal's structure and ground state.", "Another structure of this formula, one built by analogy with a form of ScHf₅, in space group P-62m, lies 7 meV per atom below the crystal."]}, "run_times": {"this_property": ["r²SCAN single point with independent-particle optics (6 atoms, 450 k-points, 225-point k-mesh for the optics, 107 bands, k·p interpolation between the k-points): 90 s on 4 vCPUs (Intel Xeon)."]}}